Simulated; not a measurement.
{"property": "adsorption energy", "adsorbate": "H2O", "adsorbate_name": "water", "adsorbate_formula": "H2O", "surface": "bare RuAl(110)", "series": ["Adsorption of the hydrides of C, N, O and F on bare RuAl(110), changing the element", "Adsorption of water and the alcohols, ROH, on bare RuAl(110), changing the group R", "Adsorption of OHx on bare RuAl(110), changing the number of H", "Adsorption of oxidants on bare RuAl(110), changing the oxidant", "Adsorption of H2O on bare silicides and aluminides, changing the compound"], "definition": "The energy of the slab with one adsorbate, less those of the relaxed clean slab and the free adsorbate, so that a negative one means binding. It has no zero-point, thermal or spin–orbit term.", "method": "Plane-wave PAW DFT, with a dipole correction and Gaussian smearing of 0.2 eV, extrapolated to none. r²SCAN+rVV10 relaxed the slabs at a cutoff of 570 eV with a shifted 2×2 mesh, and their energies are single points with a Γ-centred 3×3 mesh. rev-vdW-DF2, vdW-DF2 and RPBE each relaxed the lowest structure and its references again, with no search of its own (so a looser form may be lower in it) and with the slab scaled to its own lattice, at 510 eV (570 for vdW-DF2). The free adsorbate is in a box, at Γ with 0.01 eV of smearing. The DFT code's cutoffs are the middle of a smooth edge, and its single points have its search for lower electronic states. The slab's runs have no spin, though r²SCAN+rVV10 would lower the clean one's free energy at this smearing by 0.04 eV by making it magnetic, which is probably an artefact.", "slab": "The slab was cut from the bulk crystal, with 4 atomic layers. The lowest 2 are held at the bulk's places. Its cell has 32 Ru and 32 Al, and one adsorbate on one side, which is 1.00 per nm².", "search": "The learned potential PET-MAD with D3 and another learned potential proposed poses from 208 starts and 24 further moves. DFT took a few steps in 10 trials, and went on to relax 3. The search was for the whole molecule, and didn't look for its reactions, whose products may lie much lower. Starts were put in contact, so a barrier may lie between the gas and a structure here.", "known_errors": "Against 16 measured energies of NH₃ and small organic molecules on Cu, Ag, Au and Pt, r²SCAN+rVV10 failed our check. It missed them by 0.22 eV on average (31% of their mean), always binding too strongly, and changes between like cases by 0.22 eV (42%). The other methods' errors in the energies were 11% in rev-vdW-DF2, 34% in vdW-DF2 and 55% in RPBE (4 cases). Against the RPA on its own structures, on Cu, Ru, Mo and TiN, r²SCAN+rVV10 bound molecules more strongly by 0.42 eV on average (44%, in 38 cases), and atoms and radicals by 0.45 eV (12%, in 17). rev-vdW-DF2 did so by 21% and 13%. In 70 random cases, two searches that were at least as thorough as this one differed by over 0.05 eV in five (by up to 1.2 eV, or about 50%), and in a sixth only one of them found a minimum with the molecule whole. So a lower structure is missed in a few per cent or more. In 25 cases, 1.3 to 2 times the area moved the energy by 0.02 eV on average (1%), and 0.19 at most. On ten metallic faces two more held layers moved CO's and O's energies by 0.06 eV on average (2%), and by 0.13 at most.", "adsorption_energy_eV": {"r²SCAN+rVV10": -0.66, "rev-vdW-DF2": -0.54, "vdW-DF2": -0.38, "RPBE": -0.2}, "agreement": "The 4 functionals agree on the sign. They span 0.46 eV, or 70% of r²SCAN+rVV10's value.", "in_r²SCAN+rVV10": {"geometry": {"about": "A bond here is a distance within 0.4 Å of the sum of two covalent radii, or 0.3 Å with H.", "binding": "Its O is bonded to 1 Ru of the surface.", "bonds_to_the_surface": {"adsorbate O (which had bonds to 2 H) to surface Ru": {"ang": [2.3], "bond_index_ICOBI": [0.19]}}, "height_of_its_lowest_O_over_the_outermost_Al_and_Ru_ang": 2.41, "its_most_changed_bonds_free_and_adsorbed_ang": {"O–H": [[0.96, 0.965], [0.96, 0.965]]}, "angles_free_and_adsorbed_deg": {"at its bonded O": [[104.4], [106.3]]}, "largest_move_in_the_slab_but_for_H_ang": {"Ru": 0.1}, "shortest_distance_to_its_periodic_images_ang": 9.45}, "parts_of_the_energy_eV": {"straining_the_slab": 0.04, "straining_the_adsorbate": 0.01, "joining_the_two_in_those_shapes": -0.71}, "rVV10's_term_within_the_whole_eV": -0.12, "bader_charges_e": {"net_on_the_adsorbate's_atoms": 0.04, "at_its_closest_bonds_before_and_after": {"adsorbate O (which had bonds to 2 H)": [-1.14, -1.16], "surface Ru": [-1.84, -1.63]}}, "dipole_of_the_free_adsorbate_debye": 1.84, "work_function_clean_and_covered_eV": [4.82, 4.24], "d_band_centre_of_the_clean_site_from_the_fermi_level_eV": {"Ru": -0.92}, "vibrations": {"about": "Harmonic and unscaled. The slab is fixed but for atoms bonded to the adsorbate (unless 6.5 or more times as heavy as their partner), so some modes are partly the slab's. The zero-point change is with all of it fixed. The adsorbed list has only modes with over 12% of their kinetic energy on the adsorbate. Modes against the surface are rough, and those under 100 cm⁻¹ aren't listed.", "free_per_cm": [3914, 3808, 1639], "adsorbed_per_cm": [3827, 3722, 1594, 510, 447, 257, 133, 110], "change_of_zero_point_energy_on_adsorption_eV": 0.08}, "other_relaxed_structures": [{"binding": "Its O is bonded to 1 Al of the surface.", "closest_bonds": ["adsorbate O (which had bonds to 2 H) to surface Al, 2.14 Å"], "energy_from_the_same_zero_eV": -0.37}], "structure": {"about": "In Å, from the slab's nearest atom, with z along the outward normal.", "cell_ang": [[11.907, 0.0, 0.0], [-5.954, 8.42, 0.0], [0.0, 0.0, 23.0]], "adsorbate": ["O -0.01 0.06 2.30", "H -0.80 -0.42 2.57", "H 0.75 -0.47 2.58"], "nearest_atoms_of_the_slab": ["Ru 0.00 0.00 0.00", "Al 1.50 -2.10 -0.12", "Al -1.50 -2.10 -0.13", "Al -1.50 2.10 -0.12", "Al 1.50 2.10 -0.12", "Ru -3.01 0.00 -0.12", "Ru 3.01 0.00 -0.12", "Ru 0.00 -4.20 -0.11", "Al -1.47 0.00 -2.18", "Al 1.47 0.00 -2.18"]}}, "as_the_other_functionals_relaxed_it": {"rev-vdW-DF2": {"lattice_longer_by_percent": 0.5, "bond_from_its_O_to_Ru_ang": 2.33}, "vdW-DF2": {"lattice_longer_by_percent": 2.7, "bond_from_its_O_to_Ru_ang": 2.48}, "RPBE": {"lattice_longer_by_percent": 1.5, "bond_from_its_O_to_Ru_ang": 2.46}}, "orbital_levels_from_the_vacuum_eV": {"about": "An empty level within 1.2 eV of the vacuum is left out.", "r²SCAN+rVV10": {"free_adsorbate": {"highest_filled": -7.59}}}, "runs_below": "They are those on the slab with its adsorbate, and any that ran out of memory. The references' had like inputs, and are left out with their warnings. The first steps were stopped after six on purpose, which the DFT code can call a failure.", "run_times": ["relaxations with a learned potential, and not DFT (67 atoms): 16 s on one shared H100.", "search for poses with the learned potential PET-MAD-S 1.6.0 and D3 (67 atoms): 317 s on 16 vCPUs (Intel Xeon).", "r²SCAN+rVV10 first steps from several poses in the DFT code, 3 runs (67 atoms): 232 to 471 s each on 8 vCPUs (AMD EPYC).", "r²SCAN+rVV10 relaxation (67 atoms): 158 s on 8 vCPUs (AMD EPYC).", "r²SCAN+rVV10 forces at displaced structures, for vibrations, in the DFT code (67 atoms): 704 s on 8 vCPUs (AMD EPYC).", "r²SCAN+rVV10 single point, 2 runs (67 atoms): 217 to 431 s each on 8 vCPUs (AMD EPYC).", "rev-vdW-DF2 relaxation (67 atoms): 117 s on 8 vCPUs (AMD EPYC).", "rev-vdW-DF2 single point (67 atoms): 54 s on 8 vCPUs (AMD EPYC).", "vdW-DF2 relaxation (67 atoms): 177 s on 8 vCPUs (AMD EPYC).", "vdW-DF2 single point (67 atoms): 61 s on 8 vCPUs (AMD EPYC).", "RPBE relaxation (67 atoms): 118 s on 8 vCPUs (AMD EPYC).", "RPBE single point (67 atoms): 59 s on 8 vCPUs (AMD EPYC)."]}